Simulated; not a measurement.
{"formula": "MgZnSeS", "space_group": "P3m1", "property": "lattice thermal conductivity", "of": {"temperature_K": 300}, "method": {"name": "the phonons' Boltzmann equation with three-phonon, four-phonon and isotope scattering, and wave-like tunnelling between branches, on forces from r²SCAN", "program": "The DFT code, phono3py 4.13 and FourPhonon 1.3, with our own scripts for the force constants", "known_error": "In our test of r²SCAN near 300 K on 44 crystals that are bonded in three dimensions, it lay typically 13% above single crystals' measured values and 50% above polycrystals', and one in ten was off by a factor of 2."}, "notes": ["Mg and Zn are ordered here on sites with like surroundings, over which a real sample may mix them at random. The conductivity is the ordered model's. Scattering by disorder is left out, so the disordered alloy's may be several times lower, above all where it mixes unlike masses.", "The conductivity is a mean over directions, for the perfect lattice as it is at 0 K, whether or not that survives to this temperature.", "The force constants were fitted to the forces in 150 randomly displaced supercells, with Born charges found by perturbation theory with r²SCAN.", "The strongest bonds set the cubic forces' share, which says little of a loosely held atom.", "The carriers' medians are weighted by the heat that each mode carries, and that of the free path needn't be the product of the other two. These medians follow whichever modes still carry the heat, so more scattering can raise them.", "Branches are counted from the lowest at each wavevector.", "The phonons' mesh has 3,971 wavevectors, and a listed mode's share of the heat is that of all its equivalent wavevectors together. The modes nearest Γ also stand for the longer waves that the mesh misses, so their shares, and those of the lowest frequencies, depend on the mesh.", "The grains' walls are taken to scatter every phonon. The values by axis within one grain have the bulk crystal's tunnelling.", "Wavevectors q are in the reciprocal axes of the conventional cell.", "The remaining notes are on the crystal's structure and ground state.", "The gap in r²SCAN is typically 20 to 30% too narrow, by our tests."], "values": {"conductivity_W_per_m_K": 17, "conductivity_by_axis_W_per_m_K": {"a": 19, "b": 19, "c": 14}, "isotopically_pure_conductivity_W_per_m_K": 18, "conductivity_in_100_nm_grains_W_per_m_K": 8.3, "conductivity_by_axis_within_one_100_nm_grain_W_per_m_K": {"a": 9.9, "b": 9.9, "c": 5.2}, "frequency_below_which_heat_is_carried_in_100_nm_grains_cm-1": {"50%": 77, "90%": 162}, "percent_of_heat_by_the_lowest_three_branches_in_100_nm_grains": 62, "lattice_thermal_diffusivity_mm2_per_s": 10, "isochoric_heat_capacity_MJ_per_m3_K": 1.66, "heat_carriers": {"median_free_path_nm": 110, "median_speed_km_per_s": 2.3, "median_lifetime_ps": 44, "percent_of_heat_capacity_that_carries_half_the_heat": 1.8}, "frequency_below_which_heat_is_carried_cm-1": {"50%": 51, "90%": 133}, "percent_of_heat_by_frequency_cm-1": {"0 to 20": 12, "20 to 40": 26, "40 to 60": 21, "60 to 80": 14, "80 to 100": 8, "100 to 120": 5, "120 to 140": 6, "140 to 160": 3, "160 to 180": 2, "over 180": 3}, "percent_of_heat_by_branch": {"1": 27, "2": 28, "3": 23, "4": 10, "5": 7, "6": 2, "7 to 12": 3}, "modes_that_carry_the_most_heat": [{"branch": 3, "at": "q = (1/19, 0, 0)", "equivalent_wavevectors": 6, "frequency_cm-1": 26, "speed_km_per_s": 5.0, "lifetime_ps": 260, "percent_of_heat": 4.9}, {"branch": 2, "at": "q = (1/19, 0, 0)", "equivalent_wavevectors": 6, "frequency_cm-1": 13, "speed_km_per_s": 2.5, "lifetime_ps": 570, "percent_of_heat": 2.7}, {"branch": 3, "at": "q = (0, 0, 1/11)", "equivalent_wavevectors": 2, "frequency_cm-1": 25, "speed_km_per_s": 5.4, "lifetime_ps": 350, "percent_of_heat": 2.5}, {"branch": 1, "at": "q = (1/19, 0, 1/11)", "equivalent_wavevectors": 6, "frequency_cm-1": 17, "speed_km_per_s": 2.5, "lifetime_ps": 580, "percent_of_heat": 2.2}, {"branch": 3, "at": "q = (0, 1/19, 1/11)", "equivalent_wavevectors": 6, "frequency_cm-1": 33, "speed_km_per_s": 4.7, "lifetime_ps": 150, "percent_of_heat": 2.1}, {"branch": 2, "at": "q = (0, 1/19, 1/11)", "equivalent_wavevectors": 6, "frequency_cm-1": 19, "speed_km_per_s": 3.1, "lifetime_ps": 270, "percent_of_heat": 1.6}, {"branch": 3, "at": "q = (1/19, 0, 1/11)", "equivalent_wavevectors": 6, "frequency_cm-1": 33, "speed_km_per_s": 4.5, "lifetime_ps": 100, "percent_of_heat": 1.4}, {"branch": 1, "at": "q = (1/19, 0, 0)", "equivalent_wavevectors": 6, "frequency_cm-1": 12, "speed_km_per_s": 2.3, "lifetime_ps": 330, "percent_of_heat": 1.4}], "heat_capacity_weighted_anharmonic_linewidth_percent_of_frequency": 1.0, "cubic_forces_at_classical_thermal_displacements_percent_of_harmonic": 22, "four_phonon_percent_of_heat_carrying_phonons_scattering": 13, "tunnelling_percent_of_conductivity": 0}, "structure": {"cell": {"a": 4.017, "c": 6.525}, "sites": [["Mg", "1a", 0, 0, 0], ["Zn", "1b", "1/3", "2/3", 0.4746], ["Se", "1a", 0, 0, 0.6025], ["S", "1b", "1/3", "2/3", 0.116]], "relaxed_in": "r²SCAN", "starting_structure": "a calculated one, made by putting other elements into a structure from the Materials Project or the Crystallography Open Database and relaxing it with the learned potential PET-OMat"}, "ground_state": {"method": "r²SCAN", "program": "dft", "energy_above_hull_meV_per_atom": 24, "magnetic_order": "none"}, "notes_on_the_results": {"notes": ["The conductivity would be 17% higher without four-phonon scattering, and 3% lower in the relaxation-time approximation.", "Our own correction for the longest sound waves, which phono3py's mesh samples poorly, gives 10% of the conductivity.", "By the fitted force constants, the lowest optical mode at Γ is 73 cm⁻¹, moving the atoms mostly perpendicular to c, with 39% of its kinetic energy on S, 33% on Mg, 15% on Zn and 13% on Se; and the lowest mode of the waves that double the cell, at A, is 39 cm⁻¹, moving the atoms mostly perpendicular to c, with 49% of its kinetic energy on Se and 45% on Zn. Under 40 cm⁻¹ the fit can be off by tens of cm⁻¹, and can hide a weak instability.", "A separate calculation of its harmonic spectrum, by frozen waves, found no imaginary mode at its own wavevectors."]}, "run_times": {"this_property": ["Drawing of randomly displaced supercells: 1 s on 4 vCPUs (Intel Xeon).", "r²SCAN single point, 24 runs: from 8 s (32 atoms, 12 k-points) to 38 s (32 atoms, 36 k-points) on 16 vCPUs, summing to 6.2 min.", "r²SCAN single point, 130 runs: from 12 s (16 atoms, 18 k-points) to 33 s (24 atoms, 18 k-points) on 4 vCPUs (AMD EPYC), summing to 45 min.", "r²SCAN DFPT permittivity and Born charges with their ground state (4 atoms, 196 k-points, further k-points of its own for the field's response): 26 s on 4 vCPUs (AMD EPYC).", "phono3py and FourPhonon, phonon Boltzmann transport with three-phonon scattering and randomly sampled four-phonon processes, after a fit of force constants to given forces (4 atoms, 3,971 three-phonon q-points): 6.0 min on 16 vCPUs (AMD EPYC).", "Together these used 6.3 vCPU-hours."]}}